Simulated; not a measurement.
{"formula": "CeNi2Sn", "space_group": "Pmma", "property": "magnetic ground state among collinear orders", "method": {"name": "r²SCAN", "program": "dft", "known_error": "On compounds of Ce, Yb and the actinides in our tests, it told rightly whether a magnet has a net moment or is an antiferromagnet in 29 of 41, and gave moments to 30 of 43 that have no magnetic order. Its competing phases and elements may have used any of our builds. Put on one zero, their energies agreed within 0.13 meV per atom in nine of ten, but about one magnetic run in fifty ended in another state."}, "notes": ["The moments are spins alone, and a site's is that within a sphere whose radius is about 0.4 of its atom's shortest bond.", "A label such as Ni2 counts that element's sites, in the structure's order.", "The values with spin–orbit coupling rest on a further run, with no atom moved and the spins started along c. All the others leave it out. A small change in Ce's spin doesn't show that the coupling matters little.", "r²SCAN leaves the 4f electron of trivalent Ce at the Fermi level, which can make an insulator a metal. A partly filled 4f shell has several states in r²SCAN, and a calculation can end in one that is up to 0.1 eV per atom above the lowest.", "r²SCAN can give a metal moments that are too large, or that the real one lacks, and can choose the wrong order.", "The moment on Ce is the spin alone, without the orbital moment, which opposes the spin and is usually larger."], "caution": "Some of these results are doubtful; see the notes after them.", "structure": {"cell": {"a": 5.256, "b": 4.083, "c": 7.031}, "sites": [["Ce", "2e", 0.25, 0, 0.2761], ["Ni", "2b", 0, 0.5, 0], ["Ni", "2e", 0.25, 0, 0.8978], ["Sn", "2f", 0.25, 0.5, 0.6745]], "relaxed_in": "r²SCAN", "starting_structure": "a calculated one from the Alexandria database"}, "values": {"magnetic_order": "antiferromagnetic", "kind_of_order_is_decided_in_this_method": false, "net_moment_μB_per_formula_unit": 0.0, "site_moments_μB": {"Ce": [0.78, -0.78], "Ni2": [0.06, -0.06]}, "with_spin_orbit": {"sizes_of_spin_moments_μB": {"Ce": 0.74}}, "without_it_on_the_same_k_points": {"sizes_of_spin_moments_μB": {"Ce": 0.78}}, "list_of_orders": [{"order": "the ground state's order (spins opposed in all of the Ce–Ce pairs at 4.08 Å, none at 4.10 Å, none at 4.69 Å and none at 7.03 Å)", "energy_meV_per_magnetic_atom": -3.3}, {"order": "spins opposed in none of the Ce–Ce pairs at 4.08 Å, none at 4.10 Å, all at 4.69 Å and all at 7.03 Å", "energy_meV_per_magnetic_atom": -2.6}, {"order": "spins opposed in all of the Ce–Ce pairs at 4.08 Å, none at 4.10 Å, all at 4.69 Å and all at 7.03 Å", "energy_meV_per_magnetic_atom": -2.1}, {"order": "spins opposed in none of the Ce–Ce pairs at 4.08 Å, half at 4.10 Å, half at 4.69 Å and none at 7.03 Å", "energy_meV_per_magnetic_atom": -0.8}, {"order": "parallel spins", "energy_meV_per_magnetic_atom": 0}]}, "ground_state": {"method": "r²SCAN", "program": "dft", "energy_above_hull_meV_per_atom": 48}, "notes_on_the_results": {"notes": ["By their coarse meshes of k-points, the list's energies can be several meV off.", "The magnetic order is undecided, since the lowest states are too close to rank with confidence. One of them has a net moment of 0.9 μB per formula unit, and the values are for another. Spins are opposed in all of the Ce–Ce pairs at 4.08 Å and in none at 4.10 Å. The spins form alternating (010) layers, 4.1 Å apart.", "This is the lowest state found from 13 collinear starts. The list's distances and energies, per Ce, are from rougher runs with fewer k-points, on the structure relaxed from parallel spins. With the full k-points, and relaxed only where that promised a gain, this state lies 2.4 meV per Ce below parallel spins. Relaxing this order promised next to no gain, so its structure is the one to which the parallel start relaxed. The list leaves out further states, from −0.7 up."]}}